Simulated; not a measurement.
{"formula": "BaYCuCoO5", "space_group": "P4mm", "property": "electric field gradients and quadrupole couplings", "method": {"name": "r²SCAN+U (U = 3 eV on Cu and 2.3 eV on Co)", "program": "dft", "known_error": "In our tests on 74 crystals, none a known magnet or with a U, 83 quadrupole couplings lay typically 10% from the measured ones, but small ones can be far off, and in four salts with nearly degenerate d orbitals Fe's Mössbauer splittings were mostly 1.6 to 3 times too large."}, "notes": ["The gradients are for atoms at rest. Vzz is the tensor's principal value of largest size. A coupling is the size of eQVzz/h, for the isotope's tabulated quadrupole moment Q (Stone, IAEA, INDC(NDS)-0833, 2021). A site's number counts its element's sites in the structure's order.", "The gradients are those of the magnetic state, whose order, uneven filling of the orbitals or slight distortion can give a site a gradient or an asymmetry that the structure's symmetry forbids. Where it makes a site's atoms differ, the largest is given. An NQR line leaves out the hyperfine field of that order, which would split it.", "The remaining notes are on the crystal's structure and ground state.", "In our tests on ten oxides and oxychlorides of divalent Cu, the gap in r²SCAN with a U missed measured ones by 0.4 eV on average, and was from 1.0 too narrow to 0.4 too wide.", "r²SCAN+U can choose the wrong magnetic order, or give one to a crystal that really has none.", "Where Cu is beyond divalent, the gap and the moments can be false: r²SCAN with a U gave both to LaCuO₃, whose films are paramagnetic metals (Wang et al., arXiv:2504.07369, 2025)."], "caution": "Some of these results are doubtful; see the notes after them.", "structure": {"cell": {"a": 3.869, "c": 7.636}, "sites": [["Ba", "1a", 0, 0, 0], ["Y", "1a", 0, 0, 0.4768], ["Cu", "1b", 0.5, 0.5, 0.2621], ["Co", "1b", 0.5, 0.5, 0.7216], ["O", "1b", 0.5, 0.5, 0.9545], ["O", "2c", 0.5, 0, 0.2834], ["O", "2c", 0.5, 0, 0.653]], "relaxed_in": "r²SCAN+U (U = 3 eV on Cu and 2.3 eV on Co)", "starting_structure": "a calculated one from the Alexandria database"}, "values": {"sites": {"Ba": {"Vzz_1e21_V_per_m2": 6.51, "asymmetry": 0.0, "isotope": "137Ba", "quadrupole_coupling_size_MHz": 37.2, "highest_NQR_line_MHz": 18.6}, "Y": {"Vzz_1e21_V_per_m2": -1.52, "asymmetry": 0.0}, "Cu": {"Vzz_1e21_V_per_m2": -8.36, "asymmetry": 0.0, "Vzz_axis": "along c", "isotope": "63Cu", "quadrupole_coupling_size_MHz": 44.5, "highest_NQR_line_MHz": 22.2}, "Co": {"Vzz_1e21_V_per_m2": 18.6, "asymmetry": 0.0, "isotope": "59Co", "quadrupole_coupling_size_MHz": 189, "highest_NQR_line_MHz": 40.5}, "O1": {"Vzz_1e21_V_per_m2": 5.13, "asymmetry": 0.0, "isotope": "17O", "quadrupole_coupling_size_MHz": 3.17, "highest_NQR_line_MHz": 0.952}, "O2": {"Vzz_1e21_V_per_m2": 10.1, "asymmetry": 0.23, "isotope": "17O", "quadrupole_coupling_size_MHz": 6.24, "highest_NQR_line_MHz": 1.85}, "O3": {"Vzz_1e21_V_per_m2": 6.8, "asymmetry": 0.99, "isotope": "17O", "quadrupole_coupling_size_MHz": 4.21, "highest_NQR_line_MHz": 1.12}}}, "ground_state": {"method": "r²SCAN+U", "program": "dft", "energy_above_hull_meV_per_atom": 0, "magnetic_order": "antiferromagnetic"}, "notes_on_the_results": {"notes": ["By Löwdin's projections, Cu's d orbitals hold 9.32 electrons, and dxy + dx²−y² − (dxz + dyz)/2 − dz² is −0.53, with z along the axis of Vzz. These counts move charge from anions to cations, so they compare only between sites with like neighbours, and to about 0.03 electron. A positive imbalance makes Vzz more positive, but uneven p orbitals, which aren't counted, often outweigh it.", "Where the asymmetry is near 1, Vzz's sign and axis say little.", "The remaining notes are on the crystal's structure and ground state.", "The electrons with a U may settle in several states, and this is the lowest that a search found in this cell."]}, "run_times": {"this_property": ["r²SCAN+U single point with electric field gradients (18 atoms, 200 k-points, spin-polarised): 19 s on 16 vCPUs (AMD EPYC).", "r²SCAN+U single point (18 atoms, 200 k-points, spin-polarised): 23 s on 16 vCPUs (AMD EPYC).", "Together these used 11 vCPU-minutes."]}}